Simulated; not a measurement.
{"formula": "Th2B2C3", "space_group": "Pnnm", "property": "phonon spectrum", "method": {"name": "harmonic phonons by finite displacements in r²SCAN", "program": "The DFT code for the forces and phonopy 4.13 for the interpolation, with our own scripts for the force constants and sums", "known_error": "In our tests on crystals that r²SCAN makes metals without moments, the entropy at 298 K was typically 2% from the measured one and at worst 13% too low (13 crystals), the highest optical frequency at Γ, without any longitudinal shift, typically 4% and at worst 14% (14), and the zone's boundary wasn't tested."}, "notes": ["The force constants are from frozen waves at 10 distinct wavevectors, on a superlattice that is at least 10 Å across.", "The electrons are smeared by 0.15 eV, which weakens any anomaly that comes from the Fermi surface.", "The sums over the modes are given whether or not the crystal survives to each temperature, and leave out anharmonicity, thermal expansion and the electrons' part.", "The k-points can move a metal's low modes far: in our tests a denser mesh raised one by half in one metal, and made a large imaginary one real in another.", "An instability that the Fermi surface causes between the calculated wavevectors could be missed, as could a weak one to a uniform strain.", "The Debye temperature is that of a Debye spectrum with the same mean frequency, and can lie far from the usual one, which rests on the sound waves.", "The dispersion's lines are in the reciprocal axes of the conventional cell, and run from Γ up to the wave that doubles the primitive cell. A point with * is interpolated, which is least sure for the lowest branches, and can make a real mode imaginary.", "Wavevectors q are in the reciprocal axes of the conventional cell.", "The vibrations are calculated without spin–orbit coupling, which can shift them with such heavy atoms."], "values": {"has_imaginary_modes": false, "highest_frequency_cm-1": 1388, "optical_frequencies_at_gamma_cm-1": [62, 75, 77, 89, 94, 96, 108, 124, 140, 250, 260, 265, 266, 289, 317, 321, 350, 362, 368, 375, 380, 384, 394, 399, 423, 496, 503, 563, 564, 565, 569, 709, 757, 985, 1014, 1073, 1086, 1374, 1376], "frequencies_at_zone_boundary_cm-1": {"q = (0, 1/2, 0)": [37, 37, 46, 46, 70, 70, 90, 90, 102, 102, 134, 134, 255, 255, 266, 266, 301, 301, 341, 341, 368, 368, 373, 373, 387, 387, 417, 417, 503, 503, 564, 564, 566, 566, 729, 729, 1002, 1002, 1080, 1080, 1376, 1376], "q = (1/2, 0, 0)": [72, 72, 82, 82, 96, 96, 108, 108, 134, 134, 134, 134, 272, 272, 304, 304, 312, 312, 354, 354, 369, 369, 391, 391, 403, 403, 476, 476, 515, 515, 559, 559, 559, 559, 778, 778, 930, 930, 1072, 1072, 1334, 1334], "q = (1/2, 1/2, 0)": [72, 72, 82, 82, 96, 96, 108, 108, 128, 128, 139, 139, 273, 273, 307, 307, 308, 308, 356, 356, 372, 372, 389, 389, 402, 402, 472, 472, 530, 530, 550, 550, 559, 559, 779, 779, 931, 931, 1072, 1072, 1335, 1335], "q = (0, 1/2, 1/2)": [81, 81, 90, 90, 106, 106, 112, 112, 141, 141, 147, 147, 267, 267, 308, 308, 352, 352, 386, 386, 399, 399, 406, 406, 429, 429, 485, 485, 495, 495, 531, 531, 559, 559, 711, 711, 997, 997, 1061, 1061, 1388, 1388], "q = (0, 0, 1/2)": [82, 82, 89, 89, 105, 105, 115, 115, 141, 141, 148, 148, 267, 267, 321, 321, 336, 336, 385, 385, 394, 394, 417, 417, 429, 429, 476, 476, 494, 494, 532, 532, 559, 559, 711, 711, 998, 998, 1061, 1061, 1388, 1388], "q = (1/2, 1/2, 1/2)": [100, 100, 107, 107, 111, 111, 123, 123, 140, 140, 142, 142, 267, 267, 301, 301, 320, 320, 324, 324, 378, 378, 402, 402, 435, 435, 463, 463, 493, 493, 503, 503, 534, 534, 773, 773, 920, 920, 1065, 1065, 1328, 1328], "q = (1/2, 0, 1/2)": [103, 103, 107, 107, 111, 111, 120, 120, 140, 140, 143, 143, 267, 267, 284, 284, 325, 325, 346, 346, 375, 375, 393, 393, 433, 433, 463, 463, 495, 495, 503, 503, 533, 533, 774, 774, 919, 919, 1065, 1065, 1327, 1327]}, "dispersion_cm-1": {"(ζ, 0, 0)": {"ζ = 0": [0, 0, 0, 62, 75, 77, 89, 94, 96, 108, 124, 140, 250, 260, 265, 266, 289, 317, 321, 350, 362, 368, 375, 380, 384, 395, 399, 423, 496, 503, 563, 564, 565, 569, 709, 757, 985, 1014, 1073, 1086, 1374, 1376], "ζ = 1/4*": [51, 68, 69, 79, 89, 89, 91, 92, 120, 122, 126, 139, 274, 283, 285, 296, 299, 316, 318, 326, 350, 367, 386, 387, 400, 410, 461, 463, 480, 499, 545, 562, 564, 564, 724, 765, 965, 985, 1073, 1082, 1356, 1357], "ζ = 1/2": [72, 72, 82, 82, 96, 96, 108, 108, 134, 134, 134, 134, 272, 272, 304, 304, 312, 312, 354, 354, 369, 369, 391, 391, 403, 403, 476, 476, 515, 515, 559, 559, 559, 559, 778, 778, 930, 930, 1072, 1072, 1334, 1334]}, "(0, ζ, 0)": {"ζ = 0": [0, 0, 0, 62, 75, 77, 89, 94, 96, 108, 124, 140, 250, 260, 265, 266, 289, 317, 321, 350, 362, 368, 375, 380, 384, 395, 399, 423, 496, 503, 563, 564, 565, 569, 709, 757, 985, 1014, 1073, 1086, 1374, 1376], "ζ = 1/4*": [19, 24, 40, 53, 65, 83, 88, 95, 95, 106, 128, 138, 252, 259, 265, 266, 292, 313, 324, 356, 357, 369, 374, 377, 385, 390, 408, 422, 499, 504, 563, 564, 565, 568, 714, 748, 991, 1011, 1075, 1084, 1375, 1376], "ζ = 1/2": [37, 37, 46, 46, 70, 70, 90, 90, 102, 102, 134, 134, 255, 255, 266, 266, 301, 301, 341, 341, 368, 368, 373, 373, 387, 387, 417, 417, 503, 503, 564, 564, 566, 566, 729, 729, 1002, 1002, 1080, 1080, 1376, 1376]}, "(0, 0, ζ)": {"ζ = 0": [0, 0, 0, 62, 75, 77, 89, 94, 96, 108, 124, 140, 250, 260, 265, 266, 289, 317, 321, 350, 362, 368, 375, 380, 384, 395, 399, 423, 496, 503, 563, 564, 565, 569, 709, 757, 985, 1014, 1073, 1086, 1374, 1376], "ζ = 1/4*": [60, 61, 75, 89, 95, 95, 100, 103, 118, 125, 129, 134, 274, 275, 297, 306, 314, 329, 348, 363, 375, 380, 401, 403, 405, 428, 432, 436, 496, 500, 546, 549, 565, 568, 706, 745, 988, 1009, 1066, 1076, 1383, 1383], "ζ = 1/2": [82, 82, 89, 89, 105, 105, 115, 115, 141, 141, 148, 148, 267, 267, 321, 321, 336, 336, 385, 385, 394, 394, 417, 417, 429, 429, 476, 476, 494, 494, 532, 532, 559, 559, 711, 711, 998, 998, 1061, 1061, 1388, 1388]}}, "density_of_states": {"bin_width_cm-1": 100, "percent_of_modes": [12, 17, 7, 20, 15, 11, 0, 5, 0, 4, 5, 0, 0, 5]}, "mean_frequency_cm-1": 441, "mean_frequency_by_element_cm-1": {"Th": 112, "B": 615, "C": 543}, "debye_temperature_of_the_mean_frequency_K": 845, "widest_gap_cm-1": 241, "branch_groups": [{"branches": 12, "range_cm-1": [0, 148], "kinetic_energy_percent": {"Th": 98}}, {"branches": 22, "range_cm-1": [250, 569], "kinetic_energy_percent": {"C": 62, "B": 37}}, {"branches": 2, "range_cm-1": [704, 782], "kinetic_energy_percent": {"B": 55, "C": 45}}, {"branches": 2, "range_cm-1": [919, 1014], "kinetic_energy_percent": {"C": 72, "B": 28}}, {"branches": 2, "range_cm-1": [1061, 1086], "kinetic_energy_percent": {"B": 68, "C": 32}}, {"branches": 2, "range_cm-1": [1327, 1388], "kinetic_energy_percent": {"C": 59, "B": 41}}], "zero_point_energy_meV_per_atom": 81.9, "vibrational_free_energy_meV_per_atom": {"50 K": 82, "100 K": 80, "200 K": 70, "298 K": 54, "600 K": -29, "1000 K": -192}, "vibrational_entropy_J_per_K_mol_atoms": {"50 K": 1.7, "100 K": 5.5, "200 K": 12.8, "298 K": 19.1, "600 K": 33.0, "1000 K": 44.8}, "isochoric_heat_capacity_J_per_K_mol_atoms": {"50 K": 3.6, "100 K": 7.6, "200 K": 13.8, "298 K": 17.4, "600 K": 22.0, "1000 K": 23.7}, "isochoric_specific_heat_at_298_K_J_per_g_K": 0.234, "mean_on_site_force_constant_N_per_m": {"Th": 200, "B": 306, "C": 275}, "rms_displacement_along_one_axis_at_298_K_Å": {"Th": 0.059, "B": 0.073, "C": 0.074}, "rms_displacement_along_one_axis_at_0_K_Å": {"Th": 0.027, "B": 0.057, "C": 0.057}, "rms_displacement_by_axis_at_298_K_Å": {"Th": {"a": 0.06, "b": 0.057, "c": 0.06}, "B": {"a": 0.067, "b": 0.069, "c": 0.082}, "C": {"a": 0.073, "b": 0.064, "c": 0.084}}}, "structure": {"cell": {"a": 3.997, "b": 13.129, "c": 3.66}, "sites": [["Th", "4g", 0.3571, 0.3562, 0], ["B", "4g", 0.3311, 0.0515, 0], ["C", "2a", 0, 0, 0], ["C", "4g", 0.3915, 0.1666, 0]], "relaxed_in": "r²SCAN", "starting_structure": "a calculated one from the Open Quantum Materials Database"}, "ground_state": {"method": "r²SCAN", "program": "dft", "energy_above_hull_meV_per_atom": 0, "magnetic_order": "none"}, "notes_on_the_results": {"notes": ["The zone's boundary is listed only where a wave doubles the cell. The softest mode there has 90% of its kinetic energy on Th, and moves the atoms mostly along c."]}, "run_times": {"this_property": ["r²SCAN single point, 87 runs: from 8 s (14 atoms, 512 k-points) to 4.9 min (56 atoms, 128 k-points) on 16 vCPUs, summing to 2.2 h.", "phonopy, phonon spectrum and thermal properties from given force constants (14 atoms): 1 s on 4 vCPUs (AMD EPYC).", "phonopy, phonon density of states from given force constants (14 atoms): 1 s on 4 vCPUs (AMD EPYC).", "phonopy, phonon dispersion from given force constants (14 atoms): 1 s on 4 vCPUs (AMD EPYC).", "Together these used 34 vCPU-hours."]}}